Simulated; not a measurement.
{"series": "on α-cristobalite SiO₂(101) with 4.9 single silanols per nm²: first MoOCl₄ binds at O–H and loses Cl as HCl; and in this step H₂O replaces the grafted group's Cl with OH, releasing HCl, with or without a helper, whose own adsorption counts in energies from the gas", "what_changes": "the helping molecule", "about": "These values are gathered from the members' own records, and the series may have further members that aren't given here. A pair of members is compared in the methods that have both. The methods disagree on it if two put it in opposite orders, each by more than any stated margin, and it's otherwise too close to tell if one is within that margin. Signs are counted likewise. A percentage is null where the mean size is within the margin. Agreement between methods doesn't show that they're right.", "quantities": [{"quantity": "the largest rise on the whole way from the reactants to the products, any desorption included, in eV", "methods_and_checks": ["Plane-wave PAW DFT on slabs in the DFT code, with no zero-point terms. A learned potential proposed the structures, r²SCAN+rVV10 converged them, and any other method is a single point on those. This sort of step missed our check against measurements. Against 4 measured apparent activation energies, of silanes with silica's OH and of water with Al–CH₃, with zero-point terms added, r²SCAN+rVV10 was off by 0.27 eV on average (31% of their mean size), and too low in 2. On the same structures the error was 0.26 eV (30%) in HSE06-D3(BJ), 0.28 eV (33%) in rev-vdW-DF2, 0.48 eV (56%) in RPBE. Of 5 differences over 0.3 eV between those cases, r²SCAN+rVV10 had the right sign in 3, and was off by 0.45 eV (55%) on average. One reference was measured in supercritical CO₂, and one is our slope through two measured rates. No barrier of a metal precursor, or on a nitride, was checked. As a rough test of energies, one molecule's ligand exchanges in r²SCAN+rVV10 released this share of a whole cycle's measured heat, which includes the film's condensation: 72% for Al₂O₃. RPBE has no dispersion term, so can put a state that dispersion binds, as it does a large adsorbed molecule, far too high. The methods' agreement is therefore also counted without it. A value “on a cluster” is a hybrid's on the slab, corrected to the named method on a cluster that is cut from it, and so isn't independent of that hybrid's."], "members": [{"member": "none", "r²SCAN+rVV10": 1.22, "CCSD(T) on a cluster": 1.22, "HSE06-D3(BJ)": 1.16, "rev-vdW-DF2": 1.03, "RPBE": 0.63, "ωB97M-V": 1.17}, {"member": "one H₂O from the gas, which passes the proton on", "note": "No saddle was found. Its own record lists a doubt.", "r²SCAN+rVV10": 1.82, "HSE06-D3(BJ)": 1.69, "rev-vdW-DF2": 1.64, "RPBE": 0.74, "ωB97M-V": 1.57}], "agreement": {"margin": 0.03, "all methods but CCSD(T) on a cluster and RPBE": {"on_each_member's_sign": {"agree": 2, "disagree": 0}, "on_each_pair's_order": {"agree": 1, "disagree": 0}}, "all methods": {"on_each_member's_sign": {"agree": 2, "disagree": 0}, "on_each_pair's_order": {"agree": 1, "disagree": 0}}, "HSE06-D3(BJ) against r²SCAN+rVV10": {"on_each_member's_sign": {"agree": 2, "disagree": 0}, "on_each_pair's_order": {"agree": 1, "disagree": 0}, "mean_difference": -0.095, "mean_absolute_difference_as_percent_of_the_mean_size": 6.3, "mean_absolute_difference_in_changes_between_members_as_percent_of_their_mean_size": 11.7}, "rev-vdW-DF2 against r²SCAN+rVV10": {"on_each_member's_sign": {"agree": 2, "disagree": 0}, "on_each_pair's_order": {"agree": 1, "disagree": 0}, "mean_difference": -0.185, "mean_absolute_difference_as_percent_of_the_mean_size": 12.2, "mean_absolute_difference_in_changes_between_members_as_percent_of_their_mean_size": 1.7}, "ωB97M-V against r²SCAN+rVV10": {"on_each_member's_sign": {"agree": 2, "disagree": 0}, "on_each_pair's_order": {"agree": 1, "disagree": 0}, "mean_difference": -0.15, "mean_absolute_difference_as_percent_of_the_mean_size": 9.9, "mean_absolute_difference_in_changes_between_members_as_percent_of_their_mean_size": 33.3}, "RPBE against r²SCAN+rVV10": {"on_each_member's_sign": {"agree": 2, "disagree": 0}, "on_each_pair's_order": {"agree": 1, "disagree": 0}, "mean_difference": -0.835, "mean_absolute_difference_as_percent_of_the_mean_size": 54.9, "mean_absolute_difference_in_changes_between_members_as_percent_of_their_mean_size": 81.7}}}, {"quantity": "the adsorption energy, in eV", "methods_and_checks": ["Plane-wave PAW DFT on slabs in the DFT code, with no zero-point terms. A learned potential proposed the structures, r²SCAN+rVV10 converged them, and any other method is a single point on those. This sort of step missed our check against measurements. Against 4 measured apparent activation energies, of silanes with silica's OH and of water with Al–CH₃, with zero-point terms added, r²SCAN+rVV10 was off by 0.27 eV on average (31% of their mean size), and too low in 2. On the same structures the error was 0.26 eV (30%) in HSE06-D3(BJ), 0.28 eV (33%) in rev-vdW-DF2, 0.48 eV (56%) in RPBE. Of 5 differences over 0.3 eV between those cases, r²SCAN+rVV10 had the right sign in 3, and was off by 0.45 eV (55%) on average. One reference was measured in supercritical CO₂, and one is our slope through two measured rates. No barrier of a metal precursor, or on a nitride, was checked. As a rough test of energies, one molecule's ligand exchanges in r²SCAN+rVV10 released this share of a whole cycle's measured heat, which includes the film's condensation: 72% for Al₂O₃. RPBE has no dispersion term, so can put a state that dispersion binds, as it does a large adsorbed molecule, far too high. The methods' agreement is therefore also counted without it. A value “on a cluster” is a hybrid's on the slab, corrected to the named method on a cluster that is cut from it, and so isn't independent of that hybrid's."], "members": [{"member": "none", "r²SCAN+rVV10": -0.96, "CCSD(T) on a cluster": -0.9, "HSE06-D3(BJ)": -0.85, "rev-vdW-DF2": -0.84, "RPBE": -0.49, "ωB97M-V": -0.89}, {"member": "one H₂O from the gas, which passes the proton on", "note": "Its own record lists a doubt.", "r²SCAN+rVV10": -1.55, "HSE06-D3(BJ)": -1.38, "rev-vdW-DF2": -1.42, "RPBE": -0.67, "ωB97M-V": -1.31}], "agreement": {"margin": 0.03, "all methods but CCSD(T) on a cluster and RPBE": {"on_each_member's_sign": {"agree": 2, "disagree": 0}, "on_each_pair's_order": {"agree": 1, "disagree": 0}}, "all methods": {"on_each_member's_sign": {"agree": 2, "disagree": 0}, "on_each_pair's_order": {"agree": 1, "disagree": 0}}, "HSE06-D3(BJ) against r²SCAN+rVV10": {"on_each_member's_sign": {"agree": 2, "disagree": 0}, "on_each_pair's_order": {"agree": 1, "disagree": 0}, "mean_difference": 0.14, "mean_absolute_difference_as_percent_of_the_mean_size": 11.2, "mean_absolute_difference_in_changes_between_members_as_percent_of_their_mean_size": 10.2}, "rev-vdW-DF2 against r²SCAN+rVV10": {"on_each_member's_sign": {"agree": 2, "disagree": 0}, "on_each_pair's_order": {"agree": 1, "disagree": 0}, "mean_difference": 0.125, "mean_absolute_difference_as_percent_of_the_mean_size": 10.0, "mean_absolute_difference_in_changes_between_members_as_percent_of_their_mean_size": 1.7}, "ωB97M-V against r²SCAN+rVV10": {"on_each_member's_sign": {"agree": 2, "disagree": 0}, "on_each_pair's_order": {"agree": 1, "disagree": 0}, "mean_difference": 0.155, "mean_absolute_difference_as_percent_of_the_mean_size": 12.4, "mean_absolute_difference_in_changes_between_members_as_percent_of_their_mean_size": 28.8}, "RPBE against r²SCAN+rVV10": {"on_each_member's_sign": {"agree": 2, "disagree": 0}, "on_each_pair's_order": {"agree": 1, "disagree": 0}, "mean_difference": 0.675, "mean_absolute_difference_as_percent_of_the_mean_size": 53.8, "mean_absolute_difference_in_changes_between_members_as_percent_of_their_mean_size": 69.5}}}, {"quantity": "the reaction energy, in eV", "methods_and_checks": ["Plane-wave PAW DFT on slabs in the DFT code, with no zero-point terms. A learned potential proposed the structures, r²SCAN+rVV10 converged them, and any other method is a single point on those. This sort of step missed our check against measurements. Against 4 measured apparent activation energies, of silanes with silica's OH and of water with Al–CH₃, with zero-point terms added, r²SCAN+rVV10 was off by 0.27 eV on average (31% of their mean size), and too low in 2. On the same structures the error was 0.26 eV (30%) in HSE06-D3(BJ), 0.28 eV (33%) in rev-vdW-DF2, 0.48 eV (56%) in RPBE. Of 5 differences over 0.3 eV between those cases, r²SCAN+rVV10 had the right sign in 3, and was off by 0.45 eV (55%) on average. One reference was measured in supercritical CO₂, and one is our slope through two measured rates. No barrier of a metal precursor, or on a nitride, was checked. As a rough test of energies, one molecule's ligand exchanges in r²SCAN+rVV10 released this share of a whole cycle's measured heat, which includes the film's condensation: 72% for Al₂O₃. RPBE has no dispersion term, so can put a state that dispersion binds, as it does a large adsorbed molecule, far too high. The methods' agreement is therefore also counted without it. A value “on a cluster” is a hybrid's on the slab, corrected to the named method on a cluster that is cut from it, and so isn't independent of that hybrid's."], "members": [{"member": "none", "r²SCAN+rVV10": -0.12, "HSE06-D3(BJ)": -0.04, "rev-vdW-DF2": -0.11, "RPBE": -0.01, "ωB97M-V": -0.15}, {"member": "one H₂O from the gas, which passes the proton on", "note": "Its own record lists a doubt.", "r²SCAN+rVV10": -0.12, "HSE06-D3(BJ)": -0.04, "rev-vdW-DF2": -0.11, "RPBE": -0.01, "ωB97M-V": -0.15}], "agreement": {"margin": 0.03, "all methods but RPBE": {"on_each_member's_sign": {"agree": 2, "disagree": 0}, "on_each_pair's_order": {"agree": 0, "disagree": 0, "too_close_to_tell": 1}}, "all methods": {"on_each_member's_sign": {"agree": 0, "disagree": 0, "too_close_to_tell": 2}, "on_each_pair's_order": {"agree": 0, "disagree": 0, "too_close_to_tell": 1}}, "HSE06-D3(BJ) against r²SCAN+rVV10": {"on_each_member's_sign": {"agree": 2, "disagree": 0}, "on_each_pair's_order": {"agree": 0, "disagree": 0, "too_close_to_tell": 1}, "mean_difference": 0.08, "mean_absolute_difference_as_percent_of_the_mean_size": 66.7, "mean_absolute_difference_in_changes_between_members_as_percent_of_their_mean_size": null}, "rev-vdW-DF2 against r²SCAN+rVV10": {"on_each_member's_sign": {"agree": 2, "disagree": 0}, "on_each_pair's_order": {"agree": 0, "disagree": 0, "too_close_to_tell": 1}, "mean_difference": 0.01, "mean_absolute_difference_as_percent_of_the_mean_size": 8.3, "mean_absolute_difference_in_changes_between_members_as_percent_of_their_mean_size": null}, "ωB97M-V against r²SCAN+rVV10": {"on_each_member's_sign": {"agree": 2, "disagree": 0}, "on_each_pair's_order": {"agree": 0, "disagree": 0, "too_close_to_tell": 1}, "mean_difference": -0.03, "mean_absolute_difference_as_percent_of_the_mean_size": 25.0, "mean_absolute_difference_in_changes_between_members_as_percent_of_their_mean_size": null}, "RPBE against r²SCAN+rVV10": {"on_each_member's_sign": {"agree": 0, "disagree": 0, "too_close_to_tell": 2}, "on_each_pair's_order": {"agree": 0, "disagree": 0, "too_close_to_tell": 1}, "mean_difference": 0.11, "mean_absolute_difference_as_percent_of_the_mean_size": 91.7, "mean_absolute_difference_in_changes_between_members_as_percent_of_their_mean_size": null}}}]}